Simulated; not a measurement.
{"property": "core-level binding energies and their shifts (XPS)", "surface": "bare Cu(111)", "species": "SiCl2 (silicon dichloride), adsorbed whole. Its Si is bonded to 3 Cu of the surface, in a hollow with no atom of the next layer beneath it.", "structure_from": "r²SCAN+rVV10 in our DFT code relaxed it, after a search with a learned potential. It's the lowest structure found in which the adsorbate stays whole, but the search also met a lower product of a reaction. In that functional it lies at -2.37 eV from the clean slab and the free adsorbate.", "series": ["Core levels after adsorption of SiClx on bare Cu(111), changing the number of Cl", "Core levels after adsorption of SiCl2 on the close-packed faces of bare metals, changing the metal", "Core levels after adsorption of SiCl2 on the metals, nitrides and oxides that meet in selective deposition, changing the surface"], "slab": "The slab was cut from the bulk crystal, with 4 atomic layers. The lowest 2 are held at the bulk's places. Here its cell has 64 Cu, Si and 2 Cl in all, on 0.88 nm², which makes 1.14 of the added species per nm².", "definition": "A binding energy is the energy that takes one electron out of that atom's core shell, with the other electrons relaxed and the nuclei held, as in the main line of an X-ray photoelectron spectrum (XPS). It counts from the Fermi level. For a shift from a gas, the clean face's work function is added. A shift is this line less the other, so that a positive one is a higher binding energy. Its initial-state part is the change in the depth of the shell's Kohn–Sham level without a hole, and its final-state part is the rest, which is negative where the hole is better screened. Satellites, multiplets and vibrations are left out.", "method": "Plane-wave PAW DFT in VASP 6.6.1, in r²SCAN, RPBE and PBEsol, all on that one structure, with a cutoff of 450 eV, real-space projectors, Gaussian smearing of 0.15 eV, a shifted 4×4 mesh, and the Coulomb kernel cut off across the vacuum. The PAW files are Cu, Si_GW and Cl_GW. Each energy is the difference of two self-consistent total energies, with and without the hole (ΔSCF). The hole is spherical and has no spin, and the rest of the core is frozen. The runs have no spin. The electron goes to the Fermi level. Our own classical correction, for a charge and its mirror image with the calculated dipole, takes out the repulsion of the hole's periodic images. Charges are Bader's, from critic2, and count the hole's own. They're only a rough guide to a shift, since a hole makes its atom's basin swell, and the border between two atoms of one element moves easily. So a species' gain of Bader electrons overstates what the hole draws from the slab, most of all where its atom is bonded to the surface. A bond here is a distance within about 0.4 Å of the sum of two covalent radii.", "scale": "The calculation gives only differences, so each functional is made to match one measured line of each element, which no shift depends on: Si 2p3/2 at 107.1 eV in SiH4 gas (our estimate from the 107.3 eV that Ozaki et al., 2016 give for Si 2p, which we take for the doublet's centre); Cl 2p3/2 at 207.39 eV in HCl gas (as given by Beach, 1985); Cu 2p3/2 at 932.7 eV from the Fermi level in copper (as given by the X-Ray Data Booklet).", "known_errors": "Our lab check was on faces of metals, clean and with atoms or small molecules. r²SCAN missed 19 measured shifts of the substrate's own top atoms by 0.07 eV on average, or 20% of their mean size (RPBE by 0.06 eV and PBEsol by 0.06 eV), and by 0.1 at most, and had the right sign in 15 of the 15 of 0.2 eV or more. It missed 34 binding energies by 0.20 eV on average, or 0.05% (RPBE by 0.26 eV and PBEsol by 0.27 eV), and by 0.7 at most. In a change of those from one species or surface to another it missed by 0.29 eV, or 23% of the changes' mean size. That met our own marks. It had no case like this one, with such a species on this sort of substrate, so these values' errors may be larger. On the molecules by which we chose the PAW files, r²SCAN's shifts differed on average from those of all-electron PySCF, whose whole core relaxes, by 0.18 eV for Si (7%; 6 molecules; 0.11 eV in the final-state part alone), 0.09 eV for Cl (3%; 7 molecules; 0.03 eV in the final-state part alone) and 0.09 eV for Cu (16%; 3 molecules; 0.10 eV in the final-state part alone). In tests on Al, Cu or Ru, a line moved by 0.02 eV on average and 0.07 at most with the holes twice as far apart, at the same coverage (6 holes, in PBEsol); by 0.01 eV on average and 0.02 at most with a finer k-mesh (6 holes, in PBEsol); by 0.04 eV on average and 0.14 at most with a cutoff of 600 eV and exact projectors (6 holes, in r²SCAN). At the top of a tall species the holes' distance moved one by 0.11 eV. No thicker slab of a metal was tested. No shift of a surface species from a free molecule was checked against measurements, and such a one also has the error of the face's vacuum level. The lines are for this coverage, and include the field of the species in the other cells. In three PBEsol tests outside metals, a quarter of the coverage moved a line by 0.14 to 0.37 eV, or 14 to 27% of the species' change to the vacuum level. A line also depends on its structure: bonds 0.02 Å shorter moved one molecule's Hf 4f by 0.22 eV.", "substrate": {"about": "Its own lines are of a hole in a supercell of 64 atoms of the bulk crystal, at the slab's calculated lattice. The scales' crystals have lattices of their own, so even a pure metal's line can differ a little from the one that sets its scale.", "binding_energy_eV": {"Cu 2p3/2": {"r²SCAN": 932.8, "RPBE": 932.81, "PBEsol": 932.81}}, "clean_face's_work_function_eV": {"r²SCAN": 4.85, "RPBE": 4.61, "PBEsol": 4.92}, "work_function_with_the_species_in_r²SCAN_eV": 5.07}, "lines": [{"line": "Si 2p3/2", "atom": "Si1", "which_is": "Si in SiCl2, bonded to 2 Cl, and to 3 Cu of the surface", "atoms_like_it_with_itself": 1, "bond_lengths_ang": {"Cl": [2.08, 2.08], "surface Cu": [2.27, 2.27, 2.78]}, "height_over_the_clean_face's_outermost_heavy_atom_ang": 1.8, "binding_energy_eV": {"r²SCAN": 100.38, "RPBE": 100.4, "PBEsol": 100.51}, "shifts": [{"from": "free SiCl2's Si bonded to 2 Cl", "eV": {"r²SCAN": -3.99, "RPBE": -4.06, "PBEsol": -3.79}, "initial-state_part_in_r²SCAN_eV": 0.11, "final-state_part_in_r²SCAN_eV": -4.1}], "in_r²SCAN": {"bader_charge_without_and_with_the_hole_e": [1.54, 0.75], "species'_gain_of_bader_electrons_with_the_hole": 1.36, "correction_for_the_hole's_images_already_included_eV": 0.0}}, {"line": "Cl 2p3/2", "atom": "Cl2", "which_is": "Cl in SiCl2, bonded to Si", "atoms_like_it_with_itself": 2, "bond_lengths_ang": {"Si": [2.08]}, "height_over_the_clean_face's_outermost_heavy_atom_ang": 3.2, "binding_energy_eV": {"r²SCAN": 198.85, "RPBE": 198.87, "PBEsol": 198.85}, "shifts": [{"from": "free SiCl2's Cl bonded to Si", "eV": {"r²SCAN": -2.44, "RPBE": -2.58, "PBEsol": -2.38}, "initial-state_part_in_r²SCAN_eV": 0.04, "final-state_part_in_r²SCAN_eV": -2.48}], "in_r²SCAN": {"bader_charge_without_and_with_the_hole_e": [-0.74, -0.08], "species'_gain_of_bader_electrons_with_the_hole": 0.76, "correction_for_the_hole's_images_already_included_eV": -0.06}}, {"line": "Cu 2p3/2", "atom": "Cu3", "which_is": "surface Cu bonded to 9 Cu, and to Si of the species", "atoms_like_it_with_itself": 1, "bond_lengths_ang": {"Cu": "2.50 to 2.54", "species Si": [2.78]}, "height_over_the_clean_face's_outermost_heavy_atom_ang": 0.0, "binding_energy_eV": {"r²SCAN": 932.59, "RPBE": 932.59, "PBEsol": 932.58}, "shifts": [{"from": "the substrate's own line", "eV": {"r²SCAN": -0.22, "RPBE": -0.22, "PBEsol": -0.23}, "initial-state_part_in_r²SCAN_eV": -0.36, "final-state_part_in_r²SCAN_eV": 0.14}], "in_r²SCAN": {"bader_charge_without_and_with_the_hole_e": [0.05, 0.54], "correction_for_the_hole's_images_already_included_eV": 0.0}}, {"line": "Cu 2p3/2", "atom": "Cu4", "which_is": "surface Cu bonded to 9 Cu, and to Si of the species", "atoms_like_it_with_itself": 2, "bond_lengths_ang": {"Cu": "2.48 to 2.61", "species Si": [2.27]}, "height_over_the_clean_face's_outermost_heavy_atom_ang": 0.0, "binding_energy_eV": {"r²SCAN": 933.13, "RPBE": 933.13, "PBEsol": 933.14}, "shifts": [{"from": "the substrate's own line", "eV": {"r²SCAN": 0.33, "RPBE": 0.32, "PBEsol": 0.33}, "initial-state_part_in_r²SCAN_eV": 0.48, "final-state_part_in_r²SCAN_eV": -0.15}], "in_r²SCAN": {"bader_charge_without_and_with_the_hole_e": [-0.16, 0.36], "correction_for_the_hole's_images_already_included_eV": 0.0}}], "agreement_of_the_functionals": {"shifts_whose_sign_they_agree_on": 4, "shifts_whose_sign_they_disagree_on": 0, "their_mean_span": "0.12 eV, or 7% of the shifts' mean size"}, "clean_face's_top_atoms'_binding_energies_in_r²SCAN_eV": ["Cu bonded to 9 Cu, 0.0 Å deep: 932.48", "Cu bonded to 12 Cu, 2.0 Å deep: 932.77"], "structure": {"about": "In Å, with z along the outward normal. The atoms with lines are numbered, and the rest of the species and the slab's nearest atoms follow.", "cell_ang": [[10.07, 0.0, 0.0], [-5.035, 8.721, 0.0], [0.0, 0.0, 20.0]], "atoms": ["Si1 0.00 0.00 0.00", "Cl2 1.39 -0.81 1.31", "Cu3 -1.82 1.05 -1.83", "Cu4 -0.58 -1.17 -1.85", "Cl -1.41 0.82 1.28", "Cu 0.72 1.09 -1.85", "Cu -0.55 -2.59 -3.89", "Cu -1.83 -3.32 -1.85", "Cu -1.80 -0.41 -3.89", "Cu -3.06 1.76 -3.88", "Cu 0.69 -3.32 -1.86", "Cu -3.09 -1.14 -1.86", "Cu -3.08 3.23 -1.86", "Cu -4.34 1.05 -1.86", "Cu -0.55 1.76 -3.89", "Cu -0.56 3.24 -1.86", "Cu 1.96 -1.13 -1.83", "Cu 0.71 -0.41 -3.91", "Cu -3.06 -2.59 -3.89", "Cu 1.96 -2.58 -3.88", "Cu -1.81 3.95 -3.89", "Cu -4.33 -0.41 -3.89"]}, "run_times": ["the ground state of a slab in VASP, in PBEsol and then RPBE and then r²SCAN (67 atoms): 1,573 s on 16 vCPUs (AMD EPYC).", "a core hole of a slab in VASP, in PBEsol and then RPBE and then r²SCAN, 4 runs (67 atoms): 1,536 to 2,500 s each on 16 vCPUs (AMD EPYC, Intel Xeon)."]}